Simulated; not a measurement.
{"formula": "BiCu2AlS4", "space_group": "I-42m", "property": "electric field gradients and quadrupole couplings", "method": {"name": "r²SCAN", "program": "dft", "known_error": "In our tests on 74 crystals, 83 quadrupole couplings of various elements lay typically 10% from the measured ones, and within 25% four times in five, though small ones can be far off."}, "notes": ["The gradients are for atoms at rest. Vzz is the tensor's principal value of largest size. A coupling is the size of eQVzz/h, for the isotope's tabulated quadrupole moment Q (Stone, IAEA, INDC(NDS)-0833, 2021, and for Bi arXiv:2503.19488). The gradients are calculated with harder PAW data than usual, which can change the gradients at elements other than Bi by about a tenth.", "Spin–orbit coupling is left out, which can move the gradients at and beside Bi. In our tests it moved some heavy elements' by next to nothing, and Bi's in Bi₂Se₃ by over half.", "The remaining notes are on the crystal's structure and ground state.", "The ground state's two gaps alone don't show whether spin–orbit coupling has inverted the bands.", "r²SCAN puts Cu's and Ag's filled d levels too high, so such a compound's gap is typically 0.6 to 1.1 eV too narrow, and can close.", "With spin–orbit coupling a gap in r²SCAN is usually too narrow, unless the bands are inverted, so it needn't be nearer the real one than the gap without."], "structure": {"cell": {"a": 5.666, "c": 10.477}, "sites": [["Bi", "2a", 0, 0, 0], ["Cu", "4d", 0, 0.5, 0.25], ["Al", "2b", 0, 0, 0.5], ["S", "8i", 0.2152, 0.2152, 0.3604]], "relaxed_in": "r²SCAN", "starting_structure": "a calculated one from the Alexandria database"}, "values": {"sites": {"Bi": {"Vzz_1e21_V_per_m2": 20.9, "asymmetry": 0.0, "Vzz_axis": "along c", "isotope": "209Bi", "quadrupole_coupling_size_MHz": 213, "highest_NQR_line_MHz": 35.5}, "Cu": {"Vzz_1e21_V_per_m2": 0.42, "asymmetry": 0.0, "isotope": "63Cu", "quadrupole_coupling_size_MHz": 2.24, "highest_NQR_line_MHz": 1.12}, "Al": {"Vzz_1e21_V_per_m2": -1.01, "asymmetry": 0.0, "isotope": "27Al", "quadrupole_coupling_size_MHz": 3.57, "highest_NQR_line_MHz": 1.07}, "S": {"Vzz_1e21_V_per_m2": 3.04, "asymmetry": 0.71, "isotope": "33S", "quadrupole_coupling_size_MHz": 5.1, "highest_NQR_line_MHz": 2.76}}}, "ground_state": {"method": "r²SCAN", "program": "dft", "energy_above_hull_meV_per_atom": 71, "magnetic_order": "none"}, "notes_on_the_results": {"notes": ["By Löwdin's projections, Bi's p orbital along the axis of Vzz holds 0.67 electrons, and the two across it 0.75 each on average. These counts move charge from anions to cations, so they compare only between sites with like neighbours, and to about 0.03 electron. In our tests an imbalance of under 0.2 electron followed the gradient poorly."]}, "run_times": {"this_property": ["r²SCAN single point with electric field gradients (8 atoms, 245 k-points, 800 eV cutoff): 21 s on 4 vCPUs (AMD EPYC).", "r²SCAN single point (8 atoms, 245 k-points): 11 s on 4 vCPUs (AMD EPYC).", "Together these used 2.1 vCPU-minutes."]}}